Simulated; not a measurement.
{"material": "amorphous Al₀.₅P₀.₅O₁.₄₅N₀.₃₆ on InGaAs₂", "family": "amorphous insulators on silicon, germanium and other cubic channels", "design": {"channel": "InGaAs2", "host": "P", "guest": "Al", "share": 0.5, "nitrogen": 0.2}, "what": "one periodic stack of amorphous Al₀.₅P₀.₅O₁.₄₅N₀.₃₆ and InGaAs₂(001), with two interfaces", "formula": "Al30Ga24In24As40N24O96P30", "method": "A stack is periodic, with two abrupt interfaces on InGaAs₂(001), and has no native oxide, interlayer, hydrogen or fixed charge. Both of the channel's faces end in Ga and In. The insulator has just enough extra anions to take the electrons of the faces' cut bonds. The channel is an unstrained, ordered cell of eight atoms, and not a random alloy. The insulator was melted and quenched between the faces by the learned potential PET-MAD, with every mass set to 25 u, under restraints that keep the channel whole, its back bonds free of anions, the anions apart and the film unpolarised. Then r²SCAN relaxed it for up to about eight steps at one k-point, with the channel's inner planes held, and lined up the two sides by the potentials at their atoms. The insulator's edges are medians over 6 cells of the glass alone, which PET-MAD quenched and r²SCAN relaxed. They are from PBE0 with 1/ε∞ of exact exchange, in one snapshot of PET-MAD's zero-point and 300 K vibrations. The channel's edges are HSE06's at r²SCAN's lattice, with the valence edge raised as spin–orbit coupling raises r²SCAN's. The code is our DFT code, but for the channel's lattice and spin–orbit shift and the glass's ε∞, which are VASP's.", "check_against_measurements": {"summary": "This method failed its check, against internal photoemission from one group on 12 channels and photoemission from seven groups on silicon. Between channels, a change in the insulator's conduction edge over the channel's valence edge was 0.68 eV off (root mean square), where 0.5 was allowed and predicting no change gives 0.70. A change of insulator was 0.69 eV off for electrons, against 0.64, and 0.87 for holes, against 0.92. Without silica, both were about twice as far off as predicting no change. Against internal photoemission, the conduction edges of insulators other than silica lay 0.5 eV too low on silicon, on average, and 0.5 eV too high on germanium. Barriers for holes were 0.7 eV too high on average, and Al₂O₃'s and HfO₂'s on silicon 0.9 to 2.3 eV too high. Nine of the alloy channels weren't compared, SiGe among them. The channel's gap, which the barrier for electrons subtracts, is unchecked, as are the density, the permittivity and the bonds.", "properties": {}}, "caveats": ["The potential feels no long-range field, and it sets where the ions near the interface end up, and so the interface's dipole. Melting eight pairs again in r²SCAN moved their mean barriers by up to 0.7 eV, and the standard errors leave that out.", "A stack has a gap if r²SCAN gives it over 0.3 eV at its one k-point. The others are averaged in, and the mean is unsound if they are the majority.", "By our own rule, a cell is partly crystallised if its cations' strongest Bragg peak is over half a perfect crystal's. Glassy ones have 0.15 to 0.4 of it, and some lie between.", "The hybrid's gaps of these glasses can miss those of real films by about 2 eV either way. Silica's is 9.9 eV against a measured 8.9 (Afanas'ev and Stesmans, 2000)."], "against_photoemission": "This very pair wasn't compared. In the check's Al₂O₃ on InGaAs₂, the insulator's conduction edge over the channel's valence edge is 0.27 eV below one group's measured value, and the barrier for holes is 1.33 eV above what follows from that group's gap of the insulator. Nitrogen moves the valence edge, and this design may miss by another amount.", "this_stack": {"electron_barrier_ev": 3.767, "hole_barrier_ev": 3.089, "r2scan_gap_at_one_k_point_ev": 0.666}, "mean_of_all_stacks": {"electron_barrier_ev": 4.229, "hole_barrier_ev": 2.625, "percent_with_a_gap": 60.0}, "partly_crystallised": false, "strongest_bragg_peak_of_the_cations": 0.188, "mean_atom_of_the_channel_faces": {"bonds_to_insulator_anions": 2.25, "bonds_to_insulator_cations": 0.25, "bonds_along_the_face": 0.0, "share_with_under_four_bonds": 0.188}, "largest_force_left_ev_angstrom": 1.58, "quench_ps": 13.8, "structure_from_learned_potential": {"lattice_angstrom": [[11.782, 0.0, 0.0], [0.0, 11.782, 0.0], [0.0, 0.0, 34.991]], "sites_fractional": [["Ga", 0.9798, 0.9919, 0.4137], ["In", 0.2074, 0.1947, 0.4136], ["Ga", 0.002, 0.5088, 0.4168], ["In", 0.2497, 0.7563, 0.4173], ["Ga", 0.5153, 0.9584, 0.4193], ["In", 0.7249, 0.2817, 0.4302], ["Ga", 0.5987, 0.5194, 0.4409], ["In", 0.7778, 0.7555, 0.4288], ["As", 0.12, 0.3713, 0.379], ["As", 0.3938, 0.1096, 0.3838], ["As", 0.1012, 0.8658, 0.3736], ["As", 0.4043, 0.6321, 0.3841], ["As", 0.6012, 0.382, 0.3782], ["As", 0.8687, 0.1449, 0.3835], ["As", 0.6404, 0.8658, 0.3755], ["As", 0.8832, 0.6276, 0.3747], ["Ga", 0.9948, 0.2501, 0.3377], ["In", 0.2481, 0.9939, 0.3374], ["Ga", 0.996, 0.7431, 0.3328], ["In", 0.2634, 0.5121, 0.3397], ["Ga", 0.5005, 0.2494, 0.3379], ["In", 0.7562, 0.0121, 0.3369], ["Ga", 0.5015, 0.7502, 0.3371], ["In", 0.7456, 0.4944, 0.3374], ["As", 0.1151, 0.125, 0.2946], ["As", 0.385, 0.375, 0.2946], ["As", 0.1151, 0.625, 0.2946], ["As", 0.385, 0.875, 0.2946], ["As", 0.6151, 0.125, 0.2946], ["As", 0.885, 0.375, 0.2946], ["As", 0.6151, 0.625, 0.2946], ["As", 0.885, 0.875, 0.2946], ["Ga", 0.0, 0.0, 0.2525], ["In", 0.25, 0.25, 0.2525], ["Ga", 0.0, 0.5, 0.2525], ["In", 0.25, 0.75, 0.2525], ["Ga", 0.5, 0.0, 0.2525], ["In", 0.75, 0.25, 0.2525], ["Ga", 0.5, 0.5, 0.2525], ["In", 0.75, 0.75, 0.2525], ["As", 0.1151, 0.375, 0.2104], ["As", 0.385, 0.125, 0.2104], ["As", 0.1151, 0.875, 0.2104], ["As", 0.385, 0.625, 0.2104], ["As", 0.6151, 0.375, 0.2104], ["As", 0.885, 0.125, 0.2104], ["As", 0.6151, 0.875, 0.2104], ["As", 0.885, 0.625, 0.2104], ["Ga", 0.0, 0.25, 0.1684], ["In", 0.25, 0.0, 0.1684], ["Ga", 0.0, 0.75, 0.1684], ["In", 0.25, 0.5, 0.1684], ["Ga", 0.5, 0.25, 0.1684], ["In", 0.75, 0.0, 0.1684], ["Ga", 0.5, 0.75, 0.1684], ["In", 0.75, 0.5, 0.1684], ["As", 0.1151, 0.125, 0.1263], ["As", 0.385, 0.375, 0.1263], ["As", 0.1151, 0.625, 0.1263], ["As", 0.385, 0.875, 0.1263], ["As", 0.6151, 0.125, 0.1263], ["As", 0.885, 0.375, 0.1263], ["As", 0.6151, 0.625, 0.1263], ["As", 0.885, 0.875, 0.1263], ["Ga", 0.9945, 0.0092, 0.0854], ["In", 0.2426, 0.2579, 0.0819], ["Ga", 0.9968, 0.5065, 0.0845], ["In", 0.2447, 0.7593, 0.0833], ["Ga", 0.4955, 0.0049, 0.0847], ["In", 0.75, 0.2527, 0.0836], ["Ga", 0.4966, 0.5021, 0.0872], ["In", 0.7478, 0.758, 0.0822], ["As", 0.1055, 0.3917, 0.039], ["As", 0.3879, 0.1342, 0.0425], ["As", 0.1215, 0.9054, 0.0434], ["As", 0.3913, 0.6293, 0.0444], ["As", 0.6174, 0.3932, 0.0469], ["As", 0.8825, 0.126, 0.0411], ["As", 0.6139, 0.8932, 0.0394], ["As", 0.8865, 0.632, 0.0403], ["Ga", 0.9608, 0.2799, 1.0], ["In", 0.2822, 0.9967, 0.9938], ["Ga", 0.0108, 0.7691, 0.0077], ["In", 0.2424, 0.5335, 0.9995], ["Ga", 0.5246, 0.2578, 0.0048], ["In", 0.7165, 0.0485, 0.9953], ["Ga", 0.5444, 0.72, 0.0073], ["In", 0.7443, 0.5081, 0.9981], ["N", 0.6492, 0.2079, 0.9754], ["O", 0.8169, 0.0825, 0.4857], ["Al", 0.7312, 0.1694, 0.5118], ["O", 0.2314, 0.4071, 0.9538], ["Al", 0.0785, 0.4005, 0.9301], ["P", 0.4679, 0.4499, 0.7634], ["O", 0.8051, 0.2134, 0.7386], ["N", 0.444, 0.3836, 0.8014], ["Al", 0.9101, 0.9731, 0.495], ["O", 0.58, 0.9429, 0.9305], ["P", 0.9237, 0.0183, 0.5874], ["N", 0.1642, 0.2191, 0.607], ["O", 0.1871, 0.2234, 0.7039], ["P", 0.6137, 0.1314, 0.5895], ["O", 0.1827, 0.8375, 0.729], ["O", 0.812, 0.7659, 0.6737], ["O", 0.5222, 0.4956, 0.6709], ["P", 0.3673, 0.2749, 0.8079], ["Al", 0.0383, 0.0667, 0.7764], ["Al", 0.6663, 0.4569, 0.8898], ["P", 0.263, 0.9125, 0.7055], ["P", 0.3668, 0.6428, 0.8031], ["N", 0.5869, 0.4079, 0.7396], ["O", 0.1452, 0.9802, 0.7914], ["O", 0.2979, 0.6322, 0.9482], ["Al", 0.5713, 0.6889, 0.8524], ["Al", 0.3115, 0.1554, 0.5242], ["O", 0.4275, 0.6537, 0.8418], ["Al", 0.8461, 0.1726, 0.7962], ["O", 0.123, 0.8046, 0.5633], ["O", 0.3146, 0.8285, 0.9755], ["O", 0.2576, 0.062, 0.4896], ["O", 0.5193, 0.1308, 0.9073], ["N", 0.7589, 0.8201, 0.918], ["O", 0.847, 0.4428, 0.748], ["P", 0.4076, 0.9917, 0.5889], ["O", 0.5333, 0.2953, 0.6744], ["Al", 0.7781, 0.9026, 0.6569], ["P", 0.2228, 0.2864, 0.5727], ["O", 0.1507, 0.4959, 0.5022], ["O", 0.8978, 0.8983, 0.4485], ["Al", 0.0107, 0.3589, 0.7754], ["Al", 0.2408, 0.8799, 0.7746], ["Al", 0.8617, 0.0814, 0.7251], ["O", 0.0307, 0.0889, 0.7241], ["N", 0.9485, 0.9572, 0.8976], ["Al", 0.7484, 0.296, 0.8503], ["O", 0.0421, 0.142, 0.6586], ["O", 0.5231, 0.897, 0.4649], ["P", 0.0582, 0.1442, 0.6125], ["P", 0.1254, 0.1138, 0.6926], ["O", 0.2015, 0.414, 0.5768], ["P", 0.5647, 0.0073, 0.6525], ["Al", 0.7302, 0.3388, 0.7517], ["N", 0.8321, 0.3506, 0.9792], ["O", 0.3072, 0.6586, 0.5496], ["Al", 0.2639, 0.3107, 0.7355], ["O", 0.887, 0.0385, 0.7751], ["O", 0.4684, 0.435, 0.5965], ["O", 0.7087, 0.4366, 0.6267], ["O", 0.4051, 0.2283, 0.4908], ["O", 0.4368, 0.0416, 0.966], ["O", 0.5171, 0.366, 0.5298], ["P", 0.8669, 0.9079, 0.9315], ["O", 0.0462, 0.5518, 0.9396], ["Al", 0.147, 0.1592, 0.9361], ["P", 0.1658, 0.605, 0.4798], ["O", 0.5307, 0.0215, 0.6944], ["O", 0.9257, 0.7599, 0.5377], ["O", 0.7426, 0.2883, 0.7997], ["P", 0.1594, 0.9959, 0.4711], ["O", 0.4359, 0.0177, 0.6323], ["O", 0.3434, 0.9544, 0.7427], ["Al", 0.5964, 0.6865, 0.7646], ["N", 0.6227, 0.2308, 0.4801], ["O", 0.7018, 0.1157, 0.5585], ["P", 0.9416, 0.2667, 0.5337], ["Al", 0.9029, 0.5251, 0.8349], ["O", 0.9133, 0.6365, 0.7236], ["O", 0.1544, 0.3846, 0.76], ["O", 0.9949, 0.2144, 0.7874], ["N", 0.3546, 0.3144, 0.9003], ["O", 0.8328, 0.5878, 0.9366], ["Al", 0.4859, 0.243, 0.8783], ["O", 0.781, 0.2308, 0.9148], ["N", 0.205, 0.013, 0.6835], ["O", 0.5205, 0.0371, 0.5702], ["O", 0.2747, 0.2038, 0.9587], ["O", 0.3248, 0.2192, 0.7709], ["N", 0.3882, 0.4059, 0.7252], ["O", 0.3299, 0.8315, 0.5161], ["O", 0.7095, 0.7676, 0.5057], ["P", 0.0449, 0.719, 0.5435], ["Al", 0.5821, 0.7653, 0.4802], ["O", 0.428, 0.1922, 0.8348], ["P", 0.9381, 0.5452, 0.9143], ["P", 0.8411, 0.5177, 0.4735], ["O", 0.2636, 0.5645, 0.8068], ["O", 0.4311, 0.3461, 0.9701], ["Al", 0.7902, 0.682, 0.5361], ["O", 0.6067, 0.3281, 0.869], ["Al", 0.0951, 0.473, 0.5486], ["P", 0.2333, 0.3029, 0.8754], ["O", 0.4837, 0.6837, 0.5075], ["O", 0.8078, 0.9981, 0.6919], ["O", 0.0266, 0.7319, 0.6711], ["Al", 0.8247, 0.088, 0.8953], ["O", 0.8139, 0.2868, 0.5282], ["O", 0.1831, 0.2364, 0.5338], ["P", 0.4649, 0.0214, 0.924], ["O", 0.208, 0.8863, 0.4549], ["O", 0.8781, 0.6357, 0.4578], ["P", 0.5075, 0.3993, 0.6992], ["O", 0.0501, 0.2626, 0.9525], ["O", 0.0917, 0.6997, 0.5011], ["O", 0.1681, 0.7947, 0.9237], ["N", 0.4592, 0.5889, 0.7708], ["O", 0.5831, 0.8219, 0.8743], ["Al", 0.2721, 0.8045, 0.5619], ["N", 0.9331, 0.1591, 0.5931], ["O", 0.9398, 0.6096, 0.8761], ["N", 0.644, 0.0939, 0.6314], ["N", 0.6433, 0.6478, 0.9764], ["O", 0.8607, 0.6065, 0.7934], ["Al", 0.074, 0.9096, 0.9247], ["N", 0.0204, 0.4483, 0.8159], ["N", 0.1017, 0.0751, 0.4383], ["O", 0.1208, 0.6007, 0.4385], ["O", 0.9579, 0.8384, 0.9575], ["O", 0.6324, 0.6031, 0.8912], ["O", 0.314, 0.0465, 0.5656], ["P", 0.6595, 0.8978, 0.8975], ["P", 0.7361, 0.2909, 0.9526], ["P", 0.512, 0.3041, 0.488], ["O", 0.9833, 0.3785, 0.5526], ["O", 0.8533, 0.9486, 0.6151], ["N", 0.8136, 0.0211, 0.9473], ["O", 0.0499, 0.6057, 0.5643], ["Al", 0.1721, 0.4486, 0.8097], ["O", 0.321, 0.7619, 0.792], ["Al", 0.7087, 0.674, 0.9311], ["O", 0.8799, 0.5767, 0.6551], ["P", 0.3276, 0.318, 0.9467], ["O", 0.9495, 0.4445, 0.4635], ["N", 0.2527, 0.3208, 0.8307], ["P", 0.4712, 0.331, 0.5708], ["O", 0.9377, 0.4164, 0.9076], ["N", 0.291, 0.6509, 0.4745], ["O", 0.782, 0.4443, 0.8561], ["O", 0.6228, 0.8901, 0.6492], ["O", 0.5528, 0.8053, 0.7411], ["O", 0.1437, 0.0188, 0.9498], ["O", 0.4928, 0.4055, 0.4612], ["P", 0.8306, 0.5787, 0.7522], ["O", 0.0631, 0.9705, 0.4996], ["N", 0.74, 0.4529, 0.4523], ["O", 0.6711, 0.4001, 0.9368], ["O", 0.059, 0.009, 0.6018], ["O", 0.1448, 0.6998, 0.9881], ["O", 0.1543, 0.3999, 0.8862], ["P", 0.3577, 0.7036, 0.5111], ["O", 0.3791, 0.8655, 0.5907], ["O", 0.7645, 0.6518, 0.5833], ["O", 0.821, 0.5418, 0.5163], ["O", 0.7105, 0.6109, 0.7415], ["P", 0.2359, 0.7414, 0.9567], ["Al", 0.5739, 0.3902, 0.6321], ["P", 0.914, 0.6841, 0.6776], ["N", 0.6081, 0.6752, 0.4378], ["O", 0.9018, 0.9799, 0.5474], ["Al", 0.7793, 0.5572, 0.6188], ["O", 0.3593, 0.8543, 0.6839], ["O", 0.3784, 0.9677, 0.8999], ["N", 0.5659, 0.2571, 0.5924], ["N", 0.3571, 0.2615, 0.567], ["O", 0.7105, 0.9973, 0.876], ["Al", 0.4729, 0.8982, 0.7173], ["O", 0.8318, 0.168, 0.8489], ["O", 0.6418, 0.6906, 0.8109], ["O", 0.1753, 0.1902, 0.8873]]}, "structure_after_r2scan": {"lattice_angstrom": [[11.782, 0.0, 0.0], [0.0, 11.782, 0.0], [0.0, 0.0, 34.991]], "sites_fractional": [["Ga", 0.9825, 0.9779, 0.4143], ["In", 0.2054, 0.1866, 0.417], ["Ga", 0.9957, 0.5017, 0.4173], ["In", 0.2515, 0.7414, 0.421], ["Ga", 0.5096, 0.95, 0.4185], ["In", 0.7292, 0.2522, 0.4326], ["Ga", 0.5924, 0.4804, 0.4374], ["In", 0.7805, 0.7438, 0.4306], ["As", 0.1198, 0.3636, 0.3809], ["As", 0.3908, 0.1043, 0.3853], ["As", 0.1072, 0.8531, 0.3742], ["As", 0.4301, 0.6442, 0.3892], ["As", 0.6082, 0.3603, 0.378], ["As", 0.8759, 0.1361, 0.3839], ["As", 0.6504, 0.8666, 0.3782], ["As", 0.8816, 0.623, 0.3742], ["Ga", 0.9965, 0.2492, 0.3375], ["In", 0.247, 0.9923, 0.338], ["Ga", 0.9936, 0.7408, 0.3325], ["In", 0.2625, 0.5016, 0.3416], ["Ga", 0.4949, 0.2419, 0.3373], ["In", 0.7575, 0.0121, 0.3366], ["Ga", 0.5149, 0.7599, 0.3368], ["In", 0.7417, 0.49, 0.3374], ["As", 0.1151, 0.125, 0.2946], ["As", 0.385, 0.375, 0.2946], ["As", 0.1151, 0.625, 0.2946], ["As", 0.385, 0.875, 0.2946], ["As", 0.6151, 0.125, 0.2946], ["As", 0.885, 0.375, 0.2946], ["As", 0.6151, 0.625, 0.2946], ["As", 0.885, 0.875, 0.2946], ["Ga", 0.0, 0.0, 0.2525], ["In", 0.25, 0.25, 0.2525], ["Ga", 0.0, 0.5, 0.2525], ["In", 0.25, 0.75, 0.2525], ["Ga", 0.5, 0.0, 0.2525], ["In", 0.75, 0.25, 0.2525], ["Ga", 0.5, 0.5, 0.2525], ["In", 0.75, 0.75, 0.2525], ["As", 0.1151, 0.375, 0.2104], ["As", 0.385, 0.125, 0.2104], ["As", 0.1151, 0.875, 0.2104], ["As", 0.385, 0.625, 0.2104], ["As", 0.6151, 0.375, 0.2104], ["As", 0.885, 0.125, 0.2104], ["As", 0.6151, 0.875, 0.2104], ["As", 0.885, 0.625, 0.2104], ["Ga", 0.0, 0.25, 0.1684], ["In", 0.25, 0.0, 0.1684], ["Ga", 0.0, 0.75, 0.1684], ["In", 0.25, 0.5, 0.1684], ["Ga", 0.5, 0.25, 0.1684], ["In", 0.75, 0.0, 0.1684], ["Ga", 0.5, 0.75, 0.1684], ["In", 0.75, 0.5, 0.1684], ["As", 0.1151, 0.125, 0.1263], ["As", 0.385, 0.375, 0.1263], ["As", 0.1151, 0.625, 0.1263], ["As", 0.385, 0.875, 0.1263], ["As", 0.6151, 0.125, 0.1263], ["As", 0.885, 0.375, 0.1263], ["As", 0.6151, 0.625, 0.1263], ["As", 0.885, 0.875, 0.1263], ["Ga", 0.9952, 0.007, 0.0849], ["In", 0.244, 0.2555, 0.0816], ["Ga", 0.9972, 0.5047, 0.0841], ["In", 0.2454, 0.7566, 0.083], ["Ga", 0.4951, 0.0032, 0.0844], ["In", 0.7502, 0.2513, 0.0836], ["Ga", 0.4959, 0.5018, 0.0866], ["In", 0.7473, 0.7565, 0.0822], ["As", 0.1016, 0.3841, 0.0384], ["As", 0.3844, 0.1272, 0.0416], ["As", 0.1177, 0.8984, 0.0427], ["As", 0.3864, 0.6232, 0.0431], ["As", 0.6134, 0.387, 0.0464], ["As", 0.8779, 0.1198, 0.0408], ["As", 0.6091, 0.885, 0.039], ["As", 0.8804, 0.6243, 0.0403], ["Ga", 0.9545, 0.2714, 0.9993], ["In", 0.2772, 0.985, 0.9933], ["Ga", 0.0038, 0.7599, 0.0078], ["In", 0.2372, 0.5228, 0.9984], ["Ga", 0.5201, 0.2503, 0.0046], ["In", 0.7093, 0.0397, 0.9954], ["Ga", 0.5406, 0.7111, 0.0059], ["In", 0.7405, 0.4981, 0.9971], ["N", 0.6423, 0.1974, 0.9748], ["O", 0.8162, 0.0751, 0.4856], ["Al", 0.7246, 0.1511, 0.5138], ["O", 0.2247, 0.3933, 0.9526], ["Al", 0.0726, 0.3879, 0.9287], ["P", 0.4596, 0.4184, 0.7625], ["O", 0.7917, 0.18, 0.7384], ["N", 0.4356, 0.3548, 0.8007], ["Al", 0.9101, 0.966, 0.4952], ["O", 0.5658, 0.9159, 0.927], ["P", 0.9169, 0.9953, 0.5873], ["N", 0.1575, 0.1938, 0.6085], ["O", 0.1786, 0.1901, 0.7044], ["P", 0.6065, 0.1055, 0.5901], ["O", 0.1747, 0.8058, 0.728], ["O", 0.805, 0.7354, 0.6705], ["O", 0.5172, 0.4658, 0.6712], ["P", 0.3583, 0.2469, 0.808], ["Al", 0.029, 0.0371, 0.7766], ["Al", 0.6573, 0.4384, 0.888], ["P", 0.2548, 0.8817, 0.705], ["P", 0.3599, 0.6125, 0.8017], ["N", 0.5786, 0.3744, 0.739], ["O", 0.1354, 0.9483, 0.7906], ["O", 0.2873, 0.6204, 0.9473], ["Al", 0.5662, 0.6665, 0.8499], ["Al", 0.3053, 0.1333, 0.5258], ["O", 0.4228, 0.6267, 0.8398], ["Al", 0.8372, 0.1448, 0.7967], ["O", 0.1151, 0.7822, 0.5644], ["O", 0.3048, 0.8154, 0.9752], ["O", 0.2576, 0.0411, 0.4904], ["O", 0.5127, 0.1102, 0.9074], ["N", 0.7508, 0.8038, 0.9158], ["O", 0.8398, 0.4093, 0.7467], ["P", 0.4004, 0.9678, 0.5905], ["O", 0.5261, 0.2658, 0.6728], ["Al", 0.7717, 0.8742, 0.656], ["P", 0.2148, 0.2619, 0.5741], ["O", 0.1471, 0.4767, 0.5036], ["O", 0.8979, 0.8872, 0.4499], ["Al", 0.0013, 0.3315, 0.7748], ["Al", 0.2312, 0.8482, 0.7739], ["Al", 0.8509, 0.0487, 0.7261], ["O", 0.0211, 0.0571, 0.7242], ["N", 0.9382, 0.9437, 0.8978], ["Al", 0.7408, 0.2738, 0.8505], ["O", 0.033, 0.1121, 0.659], ["O", 0.5087, 0.8653, 0.4603], ["P", 0.0514, 0.1183, 0.6132], ["P", 0.1159, 0.0817, 0.6929], ["O", 0.1937, 0.3894, 0.5783], ["P", 0.5592, 0.9811, 0.653], ["Al", 0.7208, 0.3064, 0.7515], ["N", 0.8254, 0.3399, 0.9781], ["O", 0.3044, 0.6377, 0.5511], ["Al", 0.2542, 0.2797, 0.7355], ["O", 0.8776, 0.0097, 0.7759], ["O", 0.4611, 0.4106, 0.5965], ["O", 0.6987, 0.4144, 0.6222], ["O", 0.3992, 0.2025, 0.4918], ["O", 0.4344, 0.0194, 0.9661], ["O", 0.5093, 0.3418, 0.5299], ["P", 0.8562, 0.892, 0.9311], ["O", 0.0404, 0.5396, 0.9363], ["Al", 0.1377, 0.145, 0.9369], ["P", 0.1624, 0.5861, 0.4814], ["O", 0.526, 0.991, 0.6951], ["O", 0.9179, 0.7363, 0.5375], ["O", 0.7346, 0.2614, 0.7997], ["P", 0.1566, 0.9806, 0.4723], ["O", 0.4298, 0.9949, 0.6336], ["O", 0.3347, 0.9235, 0.7421], ["Al", 0.5887, 0.6532, 0.7623], ["N", 0.617, 0.2063, 0.4808], ["O", 0.6949, 0.0889, 0.5591], ["P", 0.9323, 0.2468, 0.5366], ["Al", 0.8938, 0.5018, 0.8328], ["O", 0.9027, 0.5996, 0.7188], ["O", 0.1459, 0.3547, 0.7598], ["O", 0.9852, 0.1866, 0.7865], ["N", 0.347, 0.2948, 0.8998], ["O", 0.8273, 0.5741, 0.9345], ["Al", 0.4777, 0.2218, 0.8784], ["O", 0.7738, 0.2158, 0.9143], ["N", 0.1953, 0.9813, 0.6828], ["O", 0.5136, 0.0106, 0.5711], ["O", 0.2672, 0.1893, 0.959], ["O", 0.3155, 0.1898, 0.7713], ["N", 0.3807, 0.3724, 0.7244], ["O", 0.3244, 0.8119, 0.5182], ["O", 0.7068, 0.7301, 0.4942], ["P", 0.0374, 0.6969, 0.5444], ["Al", 0.567, 0.7339, 0.4743], ["O", 0.42, 0.1666, 0.8353], ["P", 0.931, 0.53, 0.9118], ["P", 0.8388, 0.4894, 0.4724], ["O", 0.2576, 0.534, 0.8063], ["O", 0.4235, 0.334, 0.9693], ["Al", 0.784, 0.6582, 0.5318], ["O", 0.5983, 0.3073, 0.8686], ["Al", 0.0897, 0.4506, 0.55], ["P", 0.2254, 0.2827, 0.8751], ["O", 0.4803, 0.6661, 0.5084], ["O", 0.8013, 0.9645, 0.6924], ["O", 0.0197, 0.6991, 0.6685], ["Al", 0.8161, 0.0708, 0.8954], ["O", 0.8042, 0.2678, 0.5322], ["O", 0.1745, 0.2117, 0.5353], ["P", 0.4559, 0.0016, 0.9236], ["O", 0.1989, 0.8675, 0.457], ["O", 0.875, 0.6058, 0.4544], ["P", 0.5001, 0.3673, 0.6987], ["O", 0.044, 0.252, 0.9523], ["O", 0.0867, 0.6795, 0.5023], ["O", 0.1581, 0.7829, 0.9232], ["N", 0.4511, 0.5575, 0.7692], ["O", 0.5822, 0.8038, 0.8685], ["Al", 0.2647, 0.7822, 0.5639], ["N", 0.9273, 0.1357, 0.5934], ["O", 0.9297, 0.5908, 0.8729], ["N", 0.637, 0.0697, 0.6321], ["N", 0.6379, 0.6363, 0.9753], ["O", 0.855, 0.5785, 0.7894], ["Al", 0.0637, 0.897, 0.9248], ["N", 0.0109, 0.4225, 0.8147], ["N", 0.102, 0.0612, 0.4393], ["O", 0.1191, 0.585, 0.4398], ["O", 0.9469, 0.8237, 0.9572], ["O", 0.6255, 0.5851, 0.8896], ["O", 0.3068, 0.023, 0.5675], ["P", 0.6511, 0.8794, 0.8945], ["P", 0.7297, 0.2792, 0.9517], ["P", 0.5051, 0.2783, 0.4885], ["O", 0.9761, 0.3586, 0.5549], ["O", 0.8459, 0.9245, 0.6144], ["N", 0.8003, 0.0036, 0.9471], ["O", 0.043, 0.5834, 0.565], ["Al", 0.1623, 0.4212, 0.8091], ["O", 0.3134, 0.7305, 0.79], ["Al", 0.7015, 0.6579, 0.9293], ["O", 0.8719, 0.5499, 0.6489], ["P", 0.3201, 0.3032, 0.9462], ["O", 0.9473, 0.4183, 0.4621], ["N", 0.2443, 0.2945, 0.8303], ["P", 0.4642, 0.3067, 0.5711], ["O", 0.9312, 0.4009, 0.9062], ["N", 0.2879, 0.6326, 0.4762], ["O", 0.7727, 0.4231, 0.8544], ["O", 0.6164, 0.8644, 0.6479], ["O", 0.5457, 0.7732, 0.7393], ["O", 0.1321, 0.0053, 0.9506], ["O", 0.4846, 0.3766, 0.4609], ["P", 0.8223, 0.5456, 0.749], ["O", 0.0604, 0.9595, 0.5012], ["N", 0.7354, 0.4251, 0.453], ["O", 0.6642, 0.387, 0.9355], ["O", 0.0517, 0.9838, 0.6015], ["O", 0.1349, 0.6877, 0.9877], ["O", 0.1479, 0.382, 0.8848], ["P", 0.3541, 0.6849, 0.513], ["O", 0.3721, 0.8416, 0.5926], ["O", 0.7475, 0.6306, 0.5784], ["O", 0.8221, 0.5191, 0.5148], ["O", 0.7014, 0.576, 0.7387], ["P", 0.2255, 0.7296, 0.9563], ["Al", 0.5668, 0.3658, 0.6317], ["P", 0.9061, 0.6527, 0.6737], ["N", 0.5791, 0.638, 0.4308], ["O", 0.894, 0.959, 0.547], ["Al", 0.7678, 0.5349, 0.6135], ["O", 0.3516, 0.8245, 0.6832], ["O", 0.3629, 0.9555, 0.9004], ["N", 0.5582, 0.231, 0.592], ["N", 0.3491, 0.2384, 0.5675], ["O", 0.7001, 0.983, 0.8749], ["Al", 0.4642, 0.8673, 0.7168], ["O", 0.8263, 0.1471, 0.8491], ["O", 0.6358, 0.6567, 0.8083], ["O", 0.1662, 0.1721, 0.888]]}, "definitions": "The barrier for holes is the channel's valence edge less the insulator's, and that for electrons is the insulator's conduction edge less the channel's. By our own rule, the glass's valence edge passes over one filled level for every 20 anions, which in oxides usually puts it 0.2 to 0.7 eV under the highest, and with nitrogen can put it further. Its conduction edge passes over up to as many empty levels that are spread over fewer than ten atoms.", "run_times": ["r²SCAN and HSE06 on the channel's crystal in our DFT code (8 atoms): 279 s on 16 vCPUs (AMD EPYC).", "melt, quench and vibrations of the glass with PET-MAD, 6 runs (118 atoms): 2,009 to 2,146 s each on 4 vCPUs (AMD EPYC).", "r²SCAN relaxation of the glass in our DFT code, 6 runs (118 atoms): 98 to 514 s each on 16 vCPUs (AMD EPYC, Intel Xeon).", "levels of the glass in our DFT code, once with HSE06 and twice with dielectric-dependent PBE0, 6 runs (118 atoms): 332 to 387 s each on 16 vCPUs (AMD EPYC, Intel Xeon).", "melt and quench of the insulator on the channel with PET-MAD, 10 runs (268 atoms): 627 to 3,423 s each on 16 vCPUs (AMD EPYC, Intel Xeon).", "r²SCAN relaxation of the stack in our DFT code, 10 runs (268 atoms): 294 to 1,040 s each on 16 vCPUs (AMD EPYC, Intel Xeon)."]}